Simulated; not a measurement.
{"formula": "PtTiF6", "space_group": "C2/m", "property": "one free layer's structure and bands, and the energy to peel it off the crystal", "method": {"name": "r²SCAN+rVV10, with HSE06 for the gap that is marked so", "program": "dft", "known_error": "In our tests its exfoliation energies lay within the wide scatter of measurements for three crystals and 35% under the one measurement for a fourth, the gaps of 11 monolayers were on average a fifth narrower than tunnelling spectra give on a substrate (which itself narrows them), and the ionisation energies of three dichalcogenides were within 0.15 eV of the usual values on a substrate, so that with the narrow gaps their affinities came out 0.4 to 0.6 eV too large, while wide-gap BN's ionisation energy was 1.5 eV too small. Those tests were all without HSE06."}, "notes": ["The layer's other figures leave out spin–orbit coupling.", "The shortest contact between the crystal's layers is F–F.", "The layer was relaxed with about 14 Å of vacuum between its images, keeping its symmetry, and wasn't tested for distortions or unstable vibrations. Its cell is converged to about 0.3% by its stress, with any steps made between relaxations in fixed cells.", "The space group and the ground state are the bulk crystal's, as are the sizes of the errors in the later notes, though their warnings about the method hold for the layer too.", "The remaining notes are on the crystal's structure and ground state.", "In our tests on compounds of Rh, Ir, Pd, Pt or Au with oxygen or a halogen, the gap in r²SCAN+rVV10 was typically 30 to 50% narrower than HSE06's, which may itself be too wide.", "With spin–orbit coupling a gap in r²SCAN+rVV10 is usually too narrow, so it needn't be nearer the real one than the gap without."], "caution": "Some of these results are doubtful; see the notes after them.", "values": {"exfoliation_energy_meV_per_Å2": 17.0, "exfoliation_energy_meV_per_atom": 55, "layer_band_gap_eV": 1.99, "layer_gap_is_direct": true, "layer_valence_top_at": "S", "layer_conduction_bottom_at": "S", "layer_band_gap_hse06_eV": 3.36, "layer_band_gap_with_spin_orbit_eV": 1.74, "layer_ionisation_energy_eV": 7.96, "layer_electron_affinity_eV": 5.97, "layer_magnetic_order": "none", "layer_thickness_between_outermost_nuclei_Å": 2.9, "layer_strain_when_freed_percent": {"least": -2.1, "greatest": -0.5}, "layer_spacing_in_the_crystal_Å": 4.13, "shortest_contact_between_layers_Å": 2.81}, "structure": {"free_layer": {"layer_group_in_its_standard_setting": "p2/m11", "cell": {"a": 4.608, "b": 5.464, "gamma": 90.0}, "columns": ["element", "x", "y", "height_Å"], "atoms": [["Pt", 0.0, 0.0, 0.0], ["Ti", 0.5, 0.5, 0.0], ["F", 0.2744, 0.5, -1.45], ["F", 0.738, 0.2472, -0.796], ["F", 0.738, 0.7528, -0.796], ["F", 0.262, 0.2472, 0.796], ["F", 0.262, 0.7528, 0.796], ["F", 0.7256, 0.5, 1.45]], "relaxed_in": "r²SCAN+rVV10"}, "bulk_crystal": {"cell": {"a": 8.783, "b": 5.49, "c": 4.705, "beta": 109.68}, "sites": [["Pt", "2a", 0, 0, 0], ["Ti", "2d", 0, 0.5, 0.5], ["F", "4i", 0.3175, 0, 0.5903], ["F", "8j", 0.0895, 0.2514, 0.7993]], "relaxed_in": "r²SCAN+rVV10", "starting_structure": "a calculated one from the Alexandria database"}}, "ground_state": {"method": "r²SCAN+rVV10", "program": "dft", "energy_above_hull_meV_per_atom": 94, "magnetic_order": "none"}, "notes_on_the_results": {"notes": ["Where the edges lie is less sure than the gap, since other valleys may come close.", "In HSE06, by the DFT code, at the same positions and without spin–orbit coupling, the layer's gap is 3.36 eV, direct or nearly so. The crystal's gap in HSE06 is 3.12 eV.", "In the DFT code's r²SCAN+rVV10, the layer's gap is 1.74 eV with spin–orbit coupling and 1.99 eV without.", "The remaining notes are on the crystal's structure and ground state.", "The crystal's relaxation began in space group P-1 with 8 atoms in the primitive cell, and ended within 0.03 Å of the higher symmetry of space group C2/m."]}, "run_times": {"this_property": ["r²SCAN+rVV10 single point, 9 runs (8 atoms): from 6 s (25 k-points, cell with vacuum) to 11 s (175 k-points) on 4 vCPUs (AMD EPYC), summing to 80 s.", "r²SCAN+rVV10 relaxation in a fixed cell, 5 runs (8 atoms, 25 k-points, cell with vacuum): from 7 s (5 steps) to 11 s (6 steps) on 16 vCPUs (AMD EPYC), summing to 43 s.", "r²SCAN+rVV10 single point with band energies, 4 runs (8 atoms, cell with vacuum): from 7 s (25 k-points, bands at 52 k-points) to 9 s (24 k-points, bands at 50 k-points) on 16 vCPUs (AMD EPYC), summing to 30 s.", "r²SCAN+rVV10 single point with band energies, 2 runs (8 atoms, bands at 29 k-points, cell with vacuum): 14 s (25 k-points) and 15 s (24 k-points) on 4 vCPUs (AMD EPYC).", "HSE06 single point with band energies, 2 runs (8 atoms): 13 s (100 k-points, bands at 7 k-points) and 14 s (30 k-points, bands at 3 k-points) on 16 vCPUs (AMD EPYC).", "r²SCAN+rVV10+SOC single point with band energies, 2 runs (8 atoms, 16 k-points, cell with vacuum): 8 s (bands at 11 k-points) and 8 s (with a search for the band edges over many further k-points) on 16 vCPUs (AMD EPYC).", "Together these used 38 vCPU-minutes."]}}